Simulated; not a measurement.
{"formula": "Cs2CaSn2S4", "space_group": "C2/m", "property": "refractive index and optical absorption", "method": {"name": "r²SCAN+rVV10 by independent particles, moved to HSE06's gap, without excitons, local fields, phonons or spin–orbit coupling", "program": "dft", "known_error": "In our tests on 54 crystals with direct gaps over 1.2 eV, it missed the refractive index measured below the gap by 3% on average, while Abbe numbers were about a quarter too high, and absorption near the edge was often only half the measured."}, "notes": ["The onsets share the error of HSE06's gap. In our tests on 150 semiconductors to which it gave 1 to 4 eV, HSE06 missed the measured gap by 0.3 eV on average, and was up to about 1 eV too narrow in ionic ones.", "Coordinates of k are in the reciprocal axes of the conventional cell.", "The remaining notes are on the crystal's structure and ground state.", "The gap in r²SCAN+rVV10 is typically 20 to 30% too narrow, by our tests."], "caution": "Some of these results are doubtful; see the notes after them.", "values": {"refractive_index_at_long_wavelengths": 2.38, "electronic_permittivity": 5.65, "refractive_index_at_589_nm": 2.66, "refractive_index_at_589_nm_by_polarisation": {"at 31° from a": 2.53, "at 56° from c": 2.72, "along b": 2.73}, "birefringence_at_long_wavelengths": 0.137, "birefringence_at_589_nm": 0.206, "abbe_number": null, "onset_of_direct_absorption_at_1_per_μm_eV": 1.96, "onset_above_band_gap_eV": 0.41, "onset_of_direct_absorption_at_10_per_μm_eV": 2.61, "direct_absorption_at_589_nm_per_μm": 2.6, "efficiency_of_an_ideal_solar_cell_0.5_μm_thick_by_direct_absorption_percent": 19.5}, "structure": {"cell": {"a": 18.223, "b": 3.964, "c": 8.429, "beta": 115.15}, "sites": [["Cs", "4i", 0.1231, 0, 0.6823], ["Ca", "2a", 0, 0, 0], ["Sn", "4i", 0.3286, 0, 0.6727], ["S", "4i", 0.1725, 0, 0.1265], ["S", "4i", 0.4771, 0, 0.7432]], "relaxed_in": "r²SCAN+rVV10", "starting_structure": "a calculated one from the Alexandria database"}, "ground_state": {"method": "r²SCAN+rVV10", "program": "dft", "energy_above_hull_meV_per_atom": 26, "magnetic_order": "none"}, "notes_on_the_results": {"notes": ["Every transition is moved up by 0.30 eV, which makes the least direct gap 1.68 eV, as in HSE06. The band gap in HSE06 is 1.55 eV, and without phonons nothing is absorbed between the two.", "The transition across r²SCAN+rVV10's least direct gap, at the zone-boundary point k = (1, 0, −0.5), is forbidden or nearly so: its Kane energy 2|p|²/m is under 0.01 eV. The first transition at that point whose mean Kane energy is 1 eV or more lies 1.52 eV higher.", "Some polarisation reaches 1 per μm at 1.81 eV, and at 2.44 eV all of them do, a spread of 0.63 eV. The first polarisation lies perpendicular to the bc plane and the last along b, 90° apart.", "Up to 9 eV, the mean ε₂, smoothed by 0.1 eV, has 5 peaks, of which the lowest in energy and the most prominent are 1.9 at 2.7 eV, 5.4 at 3.4 eV, 7.1 at 4.8 eV and 7.0 at 5.4 eV.", "Light of 589 nm lies above the direct gap, so the index there is the real part of a complex one, which we haven't tested and which can change fast with the wavelength. The mean index rises by 0.2777 from 656 to 486 nm, for an Abbe number of 6.0, which doesn't count, since the crystal absorbs at or near those wavelengths.", "Sunlight (AM1.5G) offers 27.3 mA/cm² above the band gap of 1.55 eV, of which a film 500 nm thick on a mirror, with no reflection at its front, absorbs 17.0 by direct transitions. With only the radiative loss of a perfect absorber with that gap, a film's efficiency would be 19.5%."]}, "run_times": {"this_property": ["HSE06 single point with band energies (9 atoms, 80 k-points, bands at 3 k-points): 24 s on 16 vCPUs (Intel Xeon).", "r²SCAN+rVV10 single point with independent-particle optics (9 atoms, 64 k-points, 32-point k-mesh for the optics, 94 bands, k·p interpolation between the k-points): 46 s on 4 vCPUs (Intel Xeon).", "r²SCAN+rVV10 single point with independent-particle optics (9 atoms, 64 k-points, 1 k-point for the optics, 20 empty bands): 35 s on 4 vCPUs (Intel Xeon).", "Together these used 12 vCPU-minutes."]}}